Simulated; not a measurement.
{"formula": "GaAl7O12", "space_group": "R-3", "property": "surface energy and band edges", "of": {"face": "(0 1 -1 2)", "termination": "half a plane of O, with 4 O at 0.79 Å and GaAl3 at 1.05 Å beneath it as cut"}, "method": {"name": "r²SCAN on a slab, with HSE06 for the band edges that are marked so", "program": "dft", "known_error": "In our tests on ten faces, ionisation energies were on average 0.4 eV off in HSE06 and 0.8 in r²SCAN, and up to 1.1 and 1.7 too low (MgO), and seven faces' affinities 0.3 and 0.4 eV off on average, and up to 0.9 and 1.2; the surface energy is untested."}, "notes": ["The band edges are the crystal's own, and leave out the face's states in the gap.", "The cut leaves half of one plane on each side, and a face that ends in a whole plane can have very different values.", "The cut breaks 20.8 Al–O (1.85 to 1.99 Å) and 3.0 Ga–O (2.06 Å) bonds per nm², for the two new faces together.", "The slab is bare and stoichiometric. A learned potential (PET-OMat) chose its cut and starting positions, from which r²SCAN relaxed it, with its middle held. A reconstruction may have been missed.", "The remaining notes are on the crystal's structure and ground state.", "The gap in r²SCAN is typically 20 to 30% too narrow, by our tests."], "caution": "Some of these results are doubtful; see the notes after them.", "structure": {"cell": {"a": 9.575, "c": 13.056}, "sites": [["Ga", "6c", 0, 0, 0.1435], ["Al", "6c", 0, 0, 0.3511], ["Al", "18f", 0.0017, 0.5011, 0.1475], ["Al", "18f", 0.0024, 0.5004, 0.3514], ["O", "18f", 0.0005, 0.347, 0.7513], ["O", "18f", 0.0025, 0.1565, 0.2523], ["O", "18f", 0.0138, 0.179, 0.5833], ["O", "18f", 0.0139, 0.8276, 0.0815]], "relaxed_in": "r²SCAN", "starting_structure": "an ordered model of a disordered alloy, made by putting other elements into a structure from the Materials Project or the Crystallography Open Database and relaxing it with the learned potential PET-OMat", "slab": {"atoms": 120, "thickness_A": 15.4, "surface_cell": {"a": 7.04, "b": 9.58, "gamma": 90.0}}}, "values": {"surface_energy_J_per_m2": 2.23, "ionisation_energy_eV": 8.94, "electron_affinity_eV": 2.58, "ionisation_energy_hse06_eV": 9.7, "electron_affinity_hse06_eV": 2.29, "gap_at_face_eV": 2.96, "filled_surface_states_above_valence_top_eV": 2.1, "empty_surface_states_below_conduction_bottom_eV": 1.3, "tensile_surface_stress_averaged_over_directions_N_per_m": 2.1, "outer_atoms_move_out_from_slab_middle_A": {"O": -0.01}}, "ground_state": {"method": "r²SCAN", "program": "dft", "energy_above_hull_meV_per_atom": 8, "magnetic_order": "none"}, "notes_on_the_results": {"notes": ["The gap is wider than any in our tests, so the band edges may be off by more than in those.", "Another cut of this face gives 2.35 J/m².", "Another cut of this face gives 2.25 J/m²."]}, "run_times": {"this_property": ["The learned potential PET-OMat, first guess at the structure, which DFT may not use (40 atoms): 9 s on 4 vCPUs (AMD EPYC).", "The learned potential PET-OMat, screening and relaxations of candidate slabs, 4 runs: from 99 s (at most 128 atoms, 1 face) to 11 min (at most 200 atoms, 8 faces) on 16 vCPUs, summing to 18 min.", "r²SCAN relaxation in a fixed cell, 12 runs (cell with vacuum): from 20 s (80 atoms, 9 k-points, 5 steps) to 48 s (200 atoms, 4 k-points, 5 steps) on 16 vCPUs (AMD EPYC), summing to 6.4 min.", "r²SCAN single point, 19 runs: from 6 s (40 atoms, 54 k-points) to 48 s (200 atoms, 9 k-points, cell with vacuum) on 16 vCPUs (AMD EPYC), summing to 6.2 min.", "r²SCAN single point, 2 runs (40 atoms): 23 s (36 k-points) and 24 s (45 k-points) on 4 vCPUs (AMD EPYC).", "r²SCAN single point with band energies, 6 runs (9 k-points, cell with vacuum): from 52 s (120 atoms, bands at 17 k-points) to 70 s (200 atoms, bands at 6 k-points) on 16 vCPUs (AMD EPYC), summing to 5.8 min.", "r²SCAN single point with band energies (40 atoms, 3×3×3 k-mesh, bands at 1 k-point): 10 s on 4 vCPUs (AMD EPYC).", "HSE06 single point with band energies (40 atoms, 3×3×3 k-mesh, bands at 1 k-point): 32 s on 16 vCPUs (AMD EPYC).", "HSE06 single point, 6 runs (4 k-points, cell with vacuum): from 13 min (80 atoms) to 30 min (120 atoms) on 16 vCPUs (AMD EPYC), summing to 2.0 h.", "Together these used 41 vCPU-hours.", "These runs were for 6 cuts of its faces together."]}}